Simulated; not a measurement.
{"formula": "ScV6Sn6", "space_group": "P6/mmm", "property": "optical response and colour of a metal", "method": {"name": "r²SCAN", "program": "dft", "known_error": "In our tests on 21 metals, its reflectance near 633 nm missed the measured one by 4 percentage points in the median, but by 19 to 28 in copper, TiN and AuAl₂, and in an earlier test by 38 in VN."}, "notes": ["The spectrum is that of independent particles, without local fields or spin–orbit coupling. The free electrons' damping isn't calculated, but taken as 0.1 eV. The transitions between bands are smeared by 0.1 eV, and their lifetimes, which would smooth peaks and dips, are left out.", "A reflectance is a flat surface's at normal incidence, and the colour is that of its mirror reflection in daylight. They and ε are means over polarisations. The film is free-standing and has that mean ε, and the sunlight is AM1.5G. The sphere is far smaller than the wavelength, and a value for a range is a mean over photon energy. The dip is the lowest clear local minimum from 390 to 750 nm, and its place is only rough.", "The lowest plasmon is taken as the first energy at which ε₁ rises through zero with an ε₂ under 2, or under 5 if that zero is sharp. The strongest peak of energy loss can lie far higher. Over 8 eV ε₁ often grazes zero, so the plasmon can be many eV wide, and another zero could have counted. Its energy hasn't been tested against measurement."], "values": {"unscreened_plasma_energy_of_free_electrons_eV": 2.13, "polarisation_of_plasmon_and_onset": "none, as they are those of the mean ε", "lowest_plasmon_eV": 16.46, "interband_onset_eV": null, "reflectance_percent": {"450 nm": 42, "550 nm": 45, "633 nm": 49, "650 nm": 50}, "permittivity_at_633_nm": {"ε1": 1.4, "ε2": 17}, "dip_in_reflectance": {"wavelength_nm": 400, "reflectance_percent": 40}, "interband_ε2": {"0.5 eV": 76, "0.75 eV": 45, "1 eV": 38, "1.25 eV": 29, "1.5 eV": 22, "2 eV": 17, "3 eV": 13, "5 eV": 15}, "colour_CIELAB": {"L*": 73, "a*": 1, "b*": 4, "C*": 4}, "sunlight_absorbed_by_an_opaque_piece_percent": 47, "daylight_through_a_10_nm_film_percent": 30, "width_of_hyperbolic_range_eV": 0.0, "absorption_of_a_small_sphere_in_water_um2_per_um3": {"400 to 700 nm": 15, "700 to 1350 nm": 5.5}, "mean_interband_ε2_from_800_to_2500_nm": 39}, "structure": {"cell": {"a": 5.432, "c": 9.204}, "sites": [["Sc", "1a", 0, 0, 0], ["V", "6i", 0.5, 0, 0.2478], ["Sn", "2c", "1/3", "2/3", 0], ["Sn", "2d", "1/3", "2/3", 0.5], ["Sn", "2e", 0, 0, 0.3199]], "relaxed_in": "r²SCAN", "starting_structure": "a guess, made by putting other elements into another crystal's structure, and relaxing or resizing it with learned potentials"}, "ground_state": {"method": "r²SCAN", "program": "dft", "energy_above_hull_meV_per_atom": 0, "magnetic_order": "none"}, "notes_on_the_results": {"notes": ["The free electrons' plasma energy is 2.13 eV (2.1 across c and 2.2 along c). The mean ε₁ first rises through zero at 0.20 eV, but with an ε₂ of 142 that is too damped to count as a plasmon. The lowest zero that is sharp, or has little loss, is the plasmon at 16.46 eV.", "Up to 8 eV, the mean ε₂ of the transitions between bands has a local peak of 17 at 4.6 eV. It is already over 1 at 0.3 eV, the lowest energy that is looked at, so no onset is given. A clear window, in which it stays under 1 just above the plasmon, is looked for only where the plasmon lies under 5 eV.", "At 633 nm, by axis, ε is 3.1 + 14i across c and −1.9 + 24i along c. Depending on the polarisation, it reflects 45% across c and 58% along c, a contrast of 13 points.", "The absorption of a small sphere of it in water has no strong, clear peak between 0.5 and 5 eV, but rises to 35 μm² per μm³ by 5 eV. The sphere's plasmon needs ε₁ near −3.5 and a small ε₂.", "From 0.52 eV to 1.46 eV, ε₁ is negative for one polarisation and positive for another, and that is the widest of several such stretches. But to count as hyperbolic it has to be larger in size than ε₂ in both, and no such range is 0.05 eV wide. Within that stretch it comes nearest at 1.20 eV, where ε is −4.2 + 29i across c and 7.9 + 36i along c."]}, "run_times": {"this_property": ["r²SCAN single point with independent-particle optics (13 atoms, 320 k-points, 192 bands, k·p interpolation between the k-points): 2.0 min on 4 vCPUs (AMD EPYC)."]}}